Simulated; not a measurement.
{"formula": "SnGe(PO4)2", "space_group": "C2/m", "property": "dielectric response", "method": {"name": "r²SCAN perturbation theory, at 0 K", "program": "dft", "known_error": "In our tests against measurements, in r²SCAN, electronic permittivities of main-group and closed-shell compounds were typically 4% too high (65 crystals)."}, "notes": ["The indices and the reflectance, at normal incidence, hold well below the gap and above the vibrations, and the polarisability is by Clausius and Mossotti's relation. A single permittivity is a mean over directions, and the single index and the reflectance follow from the mean electronic permittivity. The principal indices are listed lowest first, and the birefringence is their spread.", "Tensors have x along a and y in the plane of a and b, and a Born tensor is that of the atom at its site's listed position, with a row for each direction of the field. An element's sites are numbered in the structure's order.", "The listed frequencies are harmonic, at Γ and transverse, with each degenerate set given once, and a negative one is imaginary. Stability away from Γ wasn't calculated.", "The values leave out spin–orbit coupling.", "The remaining notes are on the crystal's structure and ground state.", "The gap in r²SCAN is typically 20 to 30% too narrow, by our tests."], "caution": "Some of these results are doubtful; see the notes after them.", "structure": {"cell": {"a": 7.846, "b": 5.111, "c": 7.329, "beta": 93.12}, "sites": [["Sn", "2a", 0, 0, 0], ["Ge", "2c", 0, 0, 0.5], ["P", "4i", 0.3641, 0, 0.707], ["O", "4i", 0.231, 0, 0.5475], ["O", "4i", 0.301, 0, 0.8976], ["O", "8j", 0.0214, 0.2528, 0.3136]], "relaxed_in": "r²SCAN", "starting_structure": "a calculated one from the Open Quantum Materials Database"}, "values": {"static_permittivity": null, "electronic_permittivity": 3.43, "ionic_permittivity": null, "refractive_index": 1.85, "principal_refractive_indices": [1.831, 1.84, 1.888], "birefringence": 0.057, "reflectance_below_the_gap": 0.089, "electronic_polarisability_Å3_per_formula_unit": 15.7, "static_permittivity_tensor": null, "electronic_permittivity_tensor": [[3.38, 0, -0.07], [0, 3.38, 0], [-0.07, 0, 3.54]], "born_charges_e": [{"site": "Sn", "mean": 3.64, "tensor": [[3.65, 0, -0.25], [0, 3.07, 0], [-0.68, 0, 4.21]]}, {"site": "Ge", "mean": 4.44, "tensor": [[4.39, 0, -0.63], [0, 4.17, 0], [0.51, 0, 4.75]]}, {"site": "P", "mean": 3.81, "tensor": [[3.58, 0, 0.2], [0, 4.27, 0], [-0.01, 0, 3.58]]}, {"site": "O1", "mean": -1.8, "tensor": [[-2.4, 0, -0.89], [0, -1.14, 0], [-0.85, 0, -1.85]]}, {"site": "O2", "mean": -1.92, "tensor": [[-2.25, 0, 0.64], [0, -1.5, 0], [0.68, 0, -1.99]]}, {"site": "O3", "mean": -2.07, "tensor": [[-1.47, -0.89, 0.25], [-0.86, -2.62, 0.08], [0.13, 0.17, -2.11]]}], "infrared_active_frequencies_cm-1": [-79, -29, 86, 152, 187, 258, 293, 302, 404, 418, 473, 532, 557, 657, 942, 977, 1055, 1115], "permittivity_that_each_adds": null, "other_optical_frequencies_cm-1": [112, 186, 213, 224, 294, 389, 444, 495, 538, 554, 665, 914, 970, 1043, 1190], "highest_polar_longitudinal_frequency_cm-1": 1202}, "ground_state": {"method": "r²SCAN", "program": "dft", "energy_above_hull_meV_per_atom": 37, "magnetic_order": "none"}, "notes_on_the_results": {"notes": ["The static permittivity is too unsure to count as a result. A vibration at Γ is imaginary, at 79i cm⁻¹, so in r²SCAN the crystal would distort, unless zero-point motion or heat holds it. The ions' response holds only at a minimum. Moving the atoms along the vibration at 79i cm⁻¹ would lower the space group to Cm. From the electrons and the real vibrations alone, the static permittivity would be 8.60 along b, and from 7.43 to 24.0 in the plane of a and c, with a mean of 13.3. That leaves out a polar vibration that came out imaginary or at zero, so a real crystal's value may be far higher for a field along that vibration's dipole.", "The lowest optical vibration's kinetic energy is 64% Sn and 24% O, and the highest one's 58% O and 42% P.", "By site, the lowest vibration's kinetic energy is 64% Sn, 13% O2 and 10% O3.", "The structure's symmetry forbids piezoelectricity."]}, "run_times": {"this_property": ["r²SCAN DFPT Γ-point phonons, permittivity and Born charges with their ground state (12 atoms, 64 k-points, further k-points of its own for the field's response): 22 s on 16 vCPUs (AMD EPYC)."]}}